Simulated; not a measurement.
{"formula": "Ni2RhSe4", "space_group": "Imma", "property": "band gap", "method": {"name": "HSE06, without phonons or spin–orbit coupling", "program": "dft", "known_error": "In our tests HSE06 left no gap in two magnets that are measured to have one of about 1 eV or more."}, "notes": ["The calculation keeps the crystal's symmetry, so it could miss a gap that needs orbitals or charges to order, or atoms to pair.", "The remaining notes are on the crystal's structure and ground state.", "Without a U, r²SCAN can turn an insulating sulfide or selenide with moments into a metal, as r²SCAN did GaV₄S₈ in our tests, though most such metals had no gap in HSE06 either."], "caution": "Some of these results are doubtful; see the notes after them.", "structure": {"cell": {"a": 7.093, "b": 7.154, "c": 10.064}, "sites": [["Ni", "4c", 0.25, 0.25, 0.25], ["Ni", "4e", 0, 0.25, 0.6261], ["Rh", "4a", 0, 0, 0], ["Se", "8h", 0, 0.0166, 0.2461], ["Se", "8i", 0.2393, 0.25, 0.0103]], "relaxed_in": "r²SCAN", "starting_structure": "a guess, made by putting other elements into another crystal's structure, and relaxing or resizing it with learned potentials"}, "values": {"band_gap_eV": 0.0, "sizes_of_the_largest_moments_within_atomic_spheres_μB": {"Ni": 1.1}}, "ground_state": {"method": "r²SCAN", "program": "dft", "energy_above_hull_meV_per_atom": 0, "band_gap_eV": 0.0, "magnetic_order": "ferrimagnetic"}, "notes_on_the_results": {"notes": ["Neither spin has a gap at the Fermi level in HSE06.", "HSE06's run for the gap ends with other moments than the ground state's: the net moment per formula unit goes from 0.17 to 0.52 μB.", "The remaining notes are on the crystal's structure and ground state.", "Learned potentials relaxed some other structures of this formula and put them higher, and DFT didn't calculate them, so one may still be lower.", "DFT often gives a metal weak moments that the real one lacks, so this one's may not be real."]}, "run_times": {"this_property": ["HSE06 single point with band energies, 2 runs (14 atoms, 4×4×4 k-mesh, bands at 2 k-points, spin-polarised): 2.0 to 3.1 min each on 16 vCPUs (AMD EPYC).", "PBEsol+U single point, 6 runs (14 atoms, 2×2×2 k-mesh, spin-polarised): 8 to 14 s each on 4 vCPUs (AMD EPYC), summing to 68 s.", "PBEsol+U search for the lowest filling of the orbitals (14 atoms, 2×2×2 k-mesh, spin-polarised, light settings): 22 s on 4 vCPUs (AMD EPYC).", "Together these used 88 vCPU-minutes."]}}